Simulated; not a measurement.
{"formula": "Ca2IrIn8", "space_group": "P4/mmm", "property": "Mössbauer parameters", "of": {"nucleus": "193Ir"}, "method": {"name": "r²SCAN", "program": "dft", "known_error": "These runs use's own PAW data, which differ from the ground state's."}, "notes": ["Spin–orbit coupling is left out, which can move the gradients at and beside Ir and In. In our tests it moved some heavy elements' by next to nothing, and Bi's in Bi₂Se₃ by over half."], "values": {"sites": {"Ir": {"isomer_shift_mm_per_s": -0.62, "quadrupole_splitting_mm_per_s": 0.21, "Vzz_1e21_V_per_m2": 1.39, "asymmetry": 0, "Vzz_axis": "along c"}}}, "structure": {"cell": {"a": 4.669, "c": 12.186}, "sites": [["Ca", "2g", 0, 0, 0.3062], ["Ir", "1a", 0, 0, 0], ["In", "2e", 0, 0.5, 0.5], ["In", "2h", 0.5, 0.5, 0.3056], ["In", "4i", 0, 0.5, 0.1218]], "relaxed_in": "r²SCAN", "starting_structure": "a calculated one from the Alexandria database"}, "ground_state": {"method": "r²SCAN", "program": "dft", "energy_above_hull_meV_per_atom": 14, "magnetic_order": "none"}, "notes_on_the_results": {"notes": ["The parameters are for atoms at rest. Velocities are for the γ ray of 73 keV. The splitting has the sign of eQVzz, for the ground level's tabulated quadrupole moment Q of +751 mb (Stone, IAEA, INDC(NDS)-0833, 2021).", "By Löwdin's projections in the DFT code, Ir's d orbitals hold 8.24 electrons, and dxy + dx²−y² − (dxz + dyz)/2 − dz² is −0.02, with z along the axis of Vzz. These counts move charge from anions to cations, so they compare only between sites with like neighbours, and to about 0.03 electron. A positive imbalance makes Vzz more positive, but uneven p orbitals, which aren't counted, often outweigh it.", "The isomer shift is against Ir metal, from the density at the nucleus by a straight line that is fitted to the measured shifts of 7 sites. So few sites make the known error itself unsure, and five of them are complex ions, which we calculated in salts of our own choice."]}, "run_times": {"this_property": ["r²SCAN single point with electric field gradients (11 atoms, 726 k-points): 53 s on 4 vCPUs (Intel Xeon).", "r²SCAN single point with electric field gradients on a coarser k-mesh as a check (11 atoms, 324 k-points): 25 s on 4 vCPUs (Intel Xeon).", "r²SCAN single point (11 atoms, 324 k-points): 25 s on 4 vCPUs (AMD EPYC).", "Together these used 6.9 vCPU-minutes."]}}